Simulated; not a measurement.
{"formula": "Sr2ScAlO5", "space_group": "Cmc2_1", "property": "spontaneous polarisation and its reversal", "method": {"name": "r²SCAN, by the Berry phase along a path from a relaxed non-polar structure, at 0 K", "program": "The DFT code, with our own scripts for that structure, the path, the branch and the barrier", "known_error": "In our tests on 22 ferroelectric phases, the polarisation at 0 K was typically 28% from the one measured at finite temperature and usually too high, by half or more in all five with barriers under 5 meV per atom. At worst it was 6.6 times the measured one in SrBi₂Ta₂O₉ and 3.5 times in Sn₂P₂S₆, or 1.9 and 2.3 times other published values, which we took up only after seeing those misses. No measurement tests the barrier or the field."}, "notes": ["The polarisation is the change from the reference, a non-polar structure halfway to the reversed crystal, on the one branch that the Berry phase follows over 6 points of a path from there to the crystal, which are interpolated and not relaxed. It is the charge that this route carries, and one that moves other atoms, or turns whole molecules, can give another size or the opposite sign.", "The reference was relaxed with its symmetry held, and is given with its own axes, origin and order of sites.", "The reference is the top of the path. Another route could be easier.", "The ideal field comes from the path's steepest slope of the energy against the polarisation, with the whole crystal turning over at once. Real crystals switch at far lower fields, by moving the walls between domains, if they don't break down first.", "References were sought only in the crystal's primitive cell. An antipolar order that needs a larger cell wasn't tried, and could lie far lower, even below the crystal.", "The remaining notes are on the crystal's structure and ground state.", "The gap in r²SCAN is typically 20 to 30% too narrow, by our tests."], "caution": "Some of these results are doubtful; see the notes after them.", "structure": {"cell": {"a": 3.256, "b": 14.034, "c": 10.625}, "sites": [["Sr", "4a", 0, 0.1043, 0], ["Sr", "4a", 0, 0.138, 0.3547], ["Sc", "4a", 0, 0.2118, 0.6444], ["Al", "4a", 0, 0.4481, 0.2375], ["O", "4a", 0, 0.0438, 0.6618], ["O", "4a", 0, 0.288, 0.0178], ["O", "4a", 0, 0.3224, 0.2747], ["O", "4a", 0, 0.3506, 0.67], ["O", "4a", 0, 0.497, 0.8839]], "relaxed_in": "r²SCAN", "starting_structure": "a calculated one from the Alexandria database"}, "values": {"spontaneous_polarisation_μC_per_cm2": 49.8, "switching_barrier_upper_bound_meV_per_atom": 175, "polar_well_depth_upper_bound_meV_per_atom": 175, "ideal_switching_field_upper_bound_MV_per_cm": 98.6, "its_components_along_the_axes_μC_per_cm2": {"c": 49.8}, "quanta_between_branches_μC_per_cm2": {"c": 70.1}, "shifts_along_the_polarisation_Å": {"Sr1": 0.39, "Sr2": 0.16, "Sc": -0.08, "Al": 0.91, "O1": 0.11, "O2": -0.06, "O3": -0.06, "O4": 0.2, "O5": -0.19}, "reference_band_gap_eV": 3.39, "reference_energy_above_the_crystal_meV_per_atom": 175, "reference_structure": {"space_group": "Cmcm", "cell": {"a": 3.333, "b": 15.546, "c": 9.52}, "sites": [["Sr", "8f", 0, 0.3966, 0.0617], ["Sc", "4c", 0, 0.7192, 0.25], ["Al", "4c", 0, 0.0773, 0.25], ["O", "4a", 0, 0, 0], ["O", "4c", 0, 0.5438, 0.25], ["O", "4c", 0, 0.8404, 0.25], ["O", "8f", 0, 0.173, 0.1215]]}}, "ground_state": {"method": "r²SCAN", "program": "dft", "energy_above_hull_meV_per_atom": 78, "magnetic_order": "none"}, "notes_on_the_results": {"notes": ["The shifts of the crystal's sites run from the reference to the crystal, and are measured from the mean of the O atoms. The largest shift in any direction is 0.98 Å, of Al.", "The path has a gap at every point that was calculated.", "The search went on to far references, which take a large shear, or a shift of over 1.2 Å for some atom or 0.56 Å as a root mean square. Their paths' values are printed only for comparison, since a real crystal may well not switch by so long a route.", "A far one, in space group C2/c, lies 419 meV per atom above the crystal. Its unrelaxed path's barrier is 469 meV per atom, and it carries 90.5 μC/cm².", "A far one, in space group Cmcm, lies 218 meV per atom above the crystal. Its unrelaxed path's barrier is 676 meV per atom, and it carries 90.5 μC/cm².", "The remaining notes are on the crystal's structure and ground state.", "The crystal lies 78 meV per atom above another structure of this formula, one built by analogy with a form of Sr₂ScGaO₅, in space group Ima2."]}, "run_times": {"this_property": ["r²SCAN relaxation, 5 runs (18 atoms): from 7 s (40 k-points, 2 steps) to 16 s (45 k-points, 11 steps) on 16 vCPUs (AMD EPYC), summing to 61 s.", "r²SCAN relaxation (18 atoms, 40 k-points, 2 steps): 13 s on 4 vCPUs (AMD EPYC).", "r²SCAN single point, 2 runs (18 atoms): 20 s (180 k-points) and 21 s (160 k-points) on 4 vCPUs (AMD EPYC).", "r²SCAN single point (18 atoms, 180 k-points): 9 s on 16 vCPUs (AMD EPYC).", "r²SCAN single point with band energies, 3 runs (18 atoms): from 6 s (40 k-points, bands at 69 k-points) to 9 s (40 k-points, bands at 97 k-points) on 16 vCPUs (AMD EPYC), summing to 22 s.", "r²SCAN single point with band energies, 3 runs (18 atoms): from 9 s (40 k-points, bands at 8 k-points) to 10 s (81 k-points, bands at 14 k-points) on 4 vCPUs (AMD EPYC), summing to 28 s.", "r²SCAN single point with Berry-phase polarisation, 6 runs (18 atoms, 192 k-points): 20 to 31 s each on 4 vCPUs (AMD EPYC), summing to 2.6 min.", "r²SCAN single point with Berry-phase polarisation, 21 runs (18 atoms): from 8 s (192 k-points) to 18 s (256 k-points) on 16 vCPUs, summing to 4.7 min.", "The learned potential PET-OMat, screening of polarisation-switching paths (18 atoms, 2 paths): 19 s on 4 vCPUs (AMD EPYC).", "Together these used 2.0 vCPU-hours."]}}